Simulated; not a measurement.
{"formula": "TiBe12", "space_group": "I4/mmm", "property": "shifts of the vibrations at Γ with pressure", "method": {"name": "harmonic modes at Γ, from force constants by perturbation theory in r²SCAN, in cells with 2% less and more volume, with the shape and atoms relaxed", "program": "The DFT code, with our own scripts for the modes and their slopes", "known_error": "In our only test on a metal, Sb, the slope was nearly twice the measured one, while in 14 insulators without moments, half of 62 measured slopes, all under 10 cm⁻¹ per GPa, were met within 0.4."}, "notes": ["A Grüneisen parameter is −d ln ν/d ln V, and a slope is that times the frequency over the bulk modulus, both at zero pressure and 0 K.", "In our tests on 20 non-magnetic metals in r²SCAN, 1.5 times the k-points along each axis changed the highest line's Grüneisen parameter by 3% or less in 18, and by 10 and 14% in the other two.", "In our tests, two codes' Grüneisen parameters differed by up to 0.15 for lines above 170 cm⁻¹, and mostly by up to 0.4 for those from 90 to 150, and none under 90 was compared.", "The k-points can move a metal's low modes far: in our tests a denser mesh raised one by half in one metal, and made a large imaginary one real in another."], "caution": "Some of these results are doubtful; see the notes after them.", "structure": {"cell": {"a": 7.321, "c": 4.151}, "sites": [["Ti", "2a", 0, 0, 0], ["Be", "8f", 0.25, 0.25, 0.25], ["Be", "8i", 0.3512, 0, 0], ["Be", "8j", 0.2829, 0.5, 0]], "relaxed_in": "r²SCAN", "starting_structure": "a calculated one from the Materials Project"}, "values": {"highest_mode_slope_cm-1_per_GPa": 8.1, "highest_mode_gruneisen_parameter": 1.21, "least_gruneisen_parameter_of_modes_from_50_cm-1": 0.87, "modes": [{"frequency_cm-1": 301, "symmetry": "A2u", "allowed_in": "infrared", "gruneisen_parameter": 1.27, "slope_cm-1_per_GPa": 3.0, "kinetic_energy_and_motion": "Ti 60%, Be 40%"}, {"frequency_cm-1": 322, "symmetry": "B2u", "allowed_in": "neither Raman nor infrared", "gruneisen_parameter": 1.83, "slope_cm-1_per_GPa": 4.6, "kinetic_energy_and_motion": "Be 100%"}, {"frequency_cm-1": 330, "symmetry": "Eu", "allowed_in": "infrared", "gruneisen_parameter": 1.3, "slope_cm-1_per_GPa": 3.3, "kinetic_energy_and_motion": "Ti 66%, Be 34%"}, {"frequency_cm-1": 343, "symmetry": "Eg", "allowed_in": "Raman", "gruneisen_parameter": 1.15, "slope_cm-1_per_GPa": 3.1, "kinetic_energy_and_motion": "Be 100%"}, {"frequency_cm-1": 354, "symmetry": "B1g", "allowed_in": "Raman", "gruneisen_parameter": 1.1, "slope_cm-1_per_GPa": 3.0, "kinetic_energy_and_motion": "Be 100%"}, {"frequency_cm-1": 398, "symmetry": "B1u", "allowed_in": "neither Raman nor infrared", "gruneisen_parameter": 1.06, "slope_cm-1_per_GPa": 3.3, "kinetic_energy_and_motion": "Be 100%"}, {"frequency_cm-1": 435, "symmetry": "Eu", "allowed_in": "infrared", "gruneisen_parameter": 1.05, "slope_cm-1_per_GPa": 3.6, "kinetic_energy_and_motion": "Be 100%"}, {"frequency_cm-1": 449, "symmetry": "A2u", "allowed_in": "infrared", "gruneisen_parameter": 0.9, "slope_cm-1_per_GPa": 3.1, "kinetic_energy_and_motion": "Be 93%"}, {"frequency_cm-1": 467, "symmetry": "Eu", "allowed_in": "infrared", "gruneisen_parameter": 1.2, "slope_cm-1_per_GPa": 4.4, "kinetic_energy_and_motion": "Be 97%"}, {"frequency_cm-1": 488, "symmetry": "B2g", "allowed_in": "Raman", "gruneisen_parameter": 1.22, "slope_cm-1_per_GPa": 4.6, "kinetic_energy_and_motion": "Be 100%"}, {"frequency_cm-1": 494, "symmetry": "B2u", "allowed_in": "neither Raman nor infrared", "gruneisen_parameter": 0.87, "slope_cm-1_per_GPa": 3.4, "kinetic_energy_and_motion": "Be 100%"}, {"frequency_cm-1": 508, "symmetry": "A2u", "allowed_in": "infrared", "gruneisen_parameter": 1.2, "slope_cm-1_per_GPa": 4.8, "kinetic_energy_and_motion": "Be 98%"}, {"frequency_cm-1": 509, "symmetry": "A2g", "allowed_in": "neither Raman nor infrared", "gruneisen_parameter": 1.19, "slope_cm-1_per_GPa": 4.7, "kinetic_energy_and_motion": "Be 100%"}, {"frequency_cm-1": 509, "symmetry": "Eu", "allowed_in": "infrared", "gruneisen_parameter": 1.14, "slope_cm-1_per_GPa": 4.5, "kinetic_energy_and_motion": "Be 100%"}, {"frequency_cm-1": 523, "symmetry": "A1g", "allowed_in": "Raman", "gruneisen_parameter": 1.18, "slope_cm-1_per_GPa": 4.8, "kinetic_energy_and_motion": "Be 100%"}, {"frequency_cm-1": 543, "symmetry": "A1u", "allowed_in": "neither Raman nor infrared", "gruneisen_parameter": 1.05, "slope_cm-1_per_GPa": 4.4, "kinetic_energy_and_motion": "Be 100%"}, {"frequency_cm-1": 544, "symmetry": "Eg", "allowed_in": "Raman", "gruneisen_parameter": 1.26, "slope_cm-1_per_GPa": 5.3, "kinetic_energy_and_motion": "Be 100%"}, {"frequency_cm-1": 583, "symmetry": "B1u", "allowed_in": "neither Raman nor infrared", "gruneisen_parameter": 1.01, "slope_cm-1_per_GPa": 4.6, "kinetic_energy_and_motion": "Be 100%"}, {"frequency_cm-1": 589, "symmetry": "A2g", "allowed_in": "neither Raman nor infrared", "gruneisen_parameter": 1.09, "slope_cm-1_per_GPa": 5.0, "kinetic_energy_and_motion": "Be 100%"}, {"frequency_cm-1": 596, "symmetry": "B1g", "allowed_in": "Raman", "gruneisen_parameter": 1.35, "slope_cm-1_per_GPa": 6.3, "kinetic_energy_and_motion": "Be 100%"}, {"frequency_cm-1": 600, "symmetry": "Eu", "allowed_in": "infrared", "gruneisen_parameter": 1.15, "slope_cm-1_per_GPa": 5.4, "kinetic_energy_and_motion": "Be 100%"}, {"frequency_cm-1": 603, "symmetry": "A1g", "allowed_in": "Raman", "gruneisen_parameter": 1.38, "slope_cm-1_per_GPa": 6.5, "kinetic_energy_and_motion": "Be 100%"}, {"frequency_cm-1": 646, "symmetry": "B2g", "allowed_in": "Raman", "gruneisen_parameter": 1.16, "slope_cm-1_per_GPa": 5.8, "kinetic_energy_and_motion": "Be 100%"}, {"frequency_cm-1": 666, "symmetry": "B2u", "allowed_in": "neither Raman nor infrared", "gruneisen_parameter": 1.17, "slope_cm-1_per_GPa": 6.1, "kinetic_energy_and_motion": "Be 100%"}, {"frequency_cm-1": 711, "symmetry": "A2u", "allowed_in": "infrared", "gruneisen_parameter": 1.07, "slope_cm-1_per_GPa": 5.9, "kinetic_energy_and_motion": "Be 100%"}, {"frequency_cm-1": 716, "symmetry": "Eu", "allowed_in": "infrared", "gruneisen_parameter": 1.2, "slope_cm-1_per_GPa": 6.7, "kinetic_energy_and_motion": "Be 100%"}, {"frequency_cm-1": 860, "symmetry": "Eu", "allowed_in": "infrared", "gruneisen_parameter": 1.21, "slope_cm-1_per_GPa": 8.1, "kinetic_energy_and_motion": "Be 100%"}], "bulk_modulus_GPa": 128, "percent_change_of_axes_for_1_percent_of_volume": {"a": 0.32, "c": 0.35}}, "measured": ["Measured: bulk modulus 134 GPa (298 K, adiabatic).", "Measured: bulk modulus 123 GPa.", "Measured: bulk modulus 136 GPa (ceramic, ultrasonic velocity)."], "ground_state": {"method": "r²SCAN", "program": "dft", "energy_above_hull_meV_per_atom": 0, "magnetic_order": "none"}, "notes_on_the_results": {"notes": ["If it's really a metal, free electrons largely hide the infrared lines.", "A separate calculation of its harmonic spectrum, by frozen waves, found no imaginary mode at its own wavevectors."]}, "run_times": {"this_property": ["r²SCAN relaxation in a fixed cell, 3 runs (13 atoms, 768 k-points): from 6 s (2 steps) to 16 s (3 steps) on 16 vCPUs (AMD EPYC), summing to 34 s.", "r²SCAN relaxation in a fixed cell, 4 runs (13 atoms, 768 k-points): from 6 s to 13 s (both of those: 3 steps) on 16 vCPUs (Intel Xeon), summing to 34 s.", "r²SCAN DFPT Γ-point phonons with their ground state, 3 runs (13 atoms, 768 k-points): 4.0 to 4.6 min each on 16 vCPUs (Intel Xeon), summing to 13 min.", "Together these used 3.8 vCPU-hours."]}}